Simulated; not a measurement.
{"material": "amorphous B₆₆N₂₆C₈ at 3.087 g/cm³", "family": "covalent amorphous films", "design": {"base": "B", "second": "N", "second_percent": 26, "third": "C", "third_percent": 8, "fourth": null, "fourth_percent": 0, "packing": 100}, "nominal_atomic_percent": {"B": 66.0, "C": 8.0, "N": 26.0}, "method": "One cell of this glass, which learned potentials quenched from the melt and DFT then relaxed. One cell's values scatter about the glass's. Springs hindered gas molecules from forming while it was hot, and where there is Si they also hinder any O from bonding to C or H. The density is an input. So fast a quench leaves far more dangling bonds than a real film has, and the composition may really crystallise or unmix. VASP then calculated the cells in r²SCAN+rVV10 at one k-point, without spin. A cell counts as relaxed if no force is over 0.15 eV/Å. A learned potential proposes how the ions follow a strain or a field, and directions in which it slides are pinned. That can leave one cell's modulus a fifth too high. The moduli are Voigt's averages, an upper bound. Neighbours are counted within 0.4 Å of the sum of their covalent radii but not across four-membered rings, and their means are over the atoms other than hydrogen. The mean bond length averages each kind of bond's median, and leaves out bonds to hydrogen. The formation energy is from the elements' crystals and molecules, whose runs had their own cutoff and k-meshes, with no correction. The electrons' responses are plain r²SCAN's. The spectrum is of independent electrons on a finer mesh, with the empty bands raised by HSE06's shift. The index is at 633 nm, from ε∞ in a finite field, with that spectrum's dispersion. A defect's absorption can pull a cell's index below √ε∞.", "check_against_measurements": {"summary": "Against measurements on deposited films, at their measured densities, this method's mean error, and its root-mean-square error in a change, were: Young's modulus 15% high and 31% (9 cases, and 4 with no value); index 31% high and 76% (10 cases, and 7 with no value); dielectric constant κ 4% low and 23% (13 cases, and 1 with no value). Over amorphous materials of all sorts, they were 1% high and 2% for 50 bond lengths, and 1% high and 13% for 53 coordination numbers. The index did no better than predicting no change. No formation energy or thermal conductivity was compared.", "properties": {"Young's modulus": {"bar": "missed, with an error in a change of 31%, against a bar of 22% and 143% for predicting no change", "least_change_taken_as_resolved": "37%"}, "dielectric constant κ": {"bar": "missed, with an error in a change of 23%, against a bar of 15% and 40% for predicting no change", "least_change_taken_as_resolved": "27%"}, "mean bond length": {"bar": "missed, with an error in a change of 2.7% among films, against a bar of 2% and 22% for predicting no change", "least_change_taken_as_resolved": "4%"}, "mean coordination number": {"bar": "missed, with an error in a change of 13% (15% among films), against a bar of 10% and 69% for predicting no change", "least_change_taken_as_resolved": "17%"}}, "failed": {"refractive index": "an error in a change of 76%, against a bar of 3.5% and 18% for predicting no change"}}, "atoms_in_the_cell": {"B": 66, "C": 8, "N": 26}, "density_g_per_cm3": 3.087, "youngs_modulus_gpa": 592.787, "mean_coordination": 4.56, "mean_bond_length_angstrom": 1.641, "formation_energy_ev_per_atom": -0.307, "pressure_gpa": 19.681, "bulk_modulus_gpa": 347.56, "shear_modulus_gpa": 243.797, "failures": [], "structure_from_the_learned_potential": {"cubic_cell_side_angstrom": 8.579, "positions_angstrom": {"B": [[6.4, 4.875, 2.312], [0.242, 8.08, 7.347], [4.889, 2.976, 1.596], [1.2, 2.817, 5.819], [3.082, 3.877, 5.116], [1.053, 1.43, 8.552], [8.163, 1.051, 7.736], [0.91, 4.415, 8.368], [7.728, 3.007, 0.86], [5.495, 0.687, 2.768], [1.901, 5.619, 1.645], [0.452, 7.271, 2.983], [0.507, 2.885, 4.138], [0.159, 6.172, 6.764], [0.166, 4.08, 2.106], [1.435, 8.168, 5.033], [6.223, 6.154, 7.929], [7.277, 4.228, 6.534], [5.578, 0.517, 7.926], [1.778, 5.038, 3.644], [1.981, 2.863, 0.178], [0.855, 2.784, 7.413], [7.629, 0.685, 3.952], [5.067, 2.861, 6.509], [3.66, 0.236, 4.483], [5.223, 5.168, 7.245], [8.213, 7.749, 4.788], [8.114, 6.334, 0.915], [6.932, 2.153, 8.255], [7.079, 2.013, 5.332], [2.548, 3.007, 1.895], [2.074, 2.448, 4.505], [5.716, 6.795, 0.841], [2.758, 1.699, 5.978], [5.401, 4.814, 4.878], [0.787, 2.346, 1.501], [1.615, 7.903, 0.914], [4.006, 4.845, 2.841], [7.574, 0.055, 1.464], [6.67, 7.083, 3.089], [5.188, 2.217, 8.14], [5.879, 0.497, 5.303], [7.943, 2.333, 6.687], [3.47, 3.485, 7.763], [3.995, 0.807, 8.42], [2.884, 1.549, 2.819], [2.459, 0.092, 2.23], [4.029, 6.816, 1.374], [4.933, 8.356, 1.031], [7.091, 8.071, 7.631], [2.785, 7.252, 3.165], [4.908, 5.283, 0.469], [3.272, 6.5, 5.474], [1.221, 1.403, 2.942], [4.992, 6.938, 6.583], [3.717, 2.341, 0.545], [8.097, 1.42, 0.789], [2.789, 6.088, 7.857], [2.868, 0.124, 7.248], [7.91, 3.593, 7.86], [6.777, 3.086, 3.222], [7.911, 5.18, 4.283], [3.797, 0.82, 1.551], [5.19, 7.026, 3.828], [1.237, 4.702, 6.05], [4.703, 2.541, 4.128]], "C": [[0.603, 0.162, 3.825], [7.736, 6.58, 7.911], [1.519, 0.035, 8.109], [0.482, 7.499, 5.977], [6.375, 8.272, 0.469], [2.619, 4.428, 2.398], [3.882, 4.93, 7.951], [3.402, 1.682, 4.318]], "N": [[8.253, 5.029, 5.765], [7.891, 6.658, 3.854], [6.865, 0.081, 2.794], [4.85, 6.276, 5.148], [5.079, 4.437, 1.728], [5.02, 8.532, 4.121], [0.17, 7.568, 1.523], [3.534, 3.008, 6.36], [4.078, 6.455, 2.866], [1.402, 5.416, 7.363], [2.341, 5.192, 5.125], [5.864, 8.299, 6.616], [5.497, 2.278, 2.81], [0.56, 5.124, 1.099], [5.799, 4.219, 6.25], [5.606, 2.018, 5.358], [1.618, 6.372, 2.978], [4.299, 4.023, 4.214], [2.78, 7.672, 4.653], [0.447, 4.315, 3.581], [6.75, 6.241, 1.811], [7.314, 3.748, 2.003], [3.41, 7.152, 6.891], [2.612, 6.624, 0.73], [7.709, 2.245, 4.029], [6.543, 4.572, 3.866]]}}, "structure_relaxed_by_dft": {"cubic_cell_side_angstrom": 8.579, "positions_angstrom": {"B": [[6.397, 4.856, 2.326], [0.375, 8.308, 7.254], [4.925, 2.969, 1.581], [1.189, 2.555, 5.857], [3.101, 3.854, 5.117], [0.987, 1.407, 8.432], [7.983, 1.109, 7.649], [0.721, 4.612, 8.332], [7.82, 3.001, 0.898], [5.534, 0.642, 2.728], [1.904, 5.617, 1.662], [0.449, 7.257, 2.99], [0.499, 2.817, 4.132], [0.081, 6.275, 6.772], [0.163, 4.062, 2.109], [1.401, 8.11, 4.967], [6.151, 6.187, 7.988], [7.332, 4.156, 6.517], [5.564, 0.432, 7.863], [1.782, 4.987, 3.64], [2.06, 2.73, 0.188], [1.056, 2.995, 7.455], [7.653, 0.649, 3.889], [5.089, 2.824, 6.546], [3.622, 0.2, 4.355], [5.166, 5.135, 7.288], [8.029, 7.821, 4.822], [8.103, 6.364, 0.909], [6.925, 2.225, 8.339], [7.095, 2.25, 5.361], [2.594, 2.951, 1.902], [2.071, 2.41, 4.503], [5.644, 6.792, 0.947], [2.826, 1.646, 6.004], [5.409, 4.798, 4.909], [0.797, 2.31, 1.5], [1.671, 7.922, 0.908], [4.008, 4.821, 2.858], [7.6, 0.009, 1.417], [6.68, 7.048, 3.094], [5.248, 2.165, 8.127], [5.879, 0.438, 5.248], [8.109, 2.468, 6.629], [3.295, 3.516, 7.724], [4.022, 0.846, 8.371], [2.864, 1.567, 2.88], [2.419, 0.117, 2.335], [3.998, 6.798, 1.424], [4.919, 8.417, 1.145], [7.127, 8.107, 7.591], [2.765, 7.234, 3.209], [4.892, 5.269, 0.464], [3.291, 6.499, 5.489], [1.202, 1.442, 2.958], [5.002, 6.926, 6.571], [3.77, 2.363, 0.506], [8.086, 1.394, 0.745], [2.786, 6.14, 7.884], [2.947, 0.143, 7.206], [7.987, 3.629, 7.894], [6.774, 3.047, 3.212], [7.928, 5.165, 4.286], [3.62, 0.817, 1.446], [5.186, 6.991, 3.832], [1.24, 4.952, 6.07], [4.727, 2.519, 4.149]], "C": [[0.626, 0.145, 3.785], [7.651, 6.599, 7.905], [1.604, 0.033, 8.079], [0.398, 7.573, 5.954], [6.3, 8.164, 0.431], [2.636, 4.392, 2.391], [3.811, 4.923, 7.961], [3.425, 1.681, 4.371]], "N": [[8.311, 5.029, 5.762], [7.89, 6.664, 3.876], [6.899, 0.046, 2.743], [4.857, 6.259, 5.17], [5.08, 4.427, 1.734], [5.009, 8.516, 4.072], [0.199, 7.572, 1.51], [3.562, 2.999, 6.368], [4.06, 6.429, 2.895], [1.374, 5.56, 7.39], [2.361, 5.19, 5.164], [5.848, 8.258, 6.567], [5.493, 2.24, 2.798], [0.56, 5.149, 1.116], [5.818, 4.22, 6.308], [5.665, 1.994, 5.361], [1.609, 6.342, 3.0], [4.317, 4.008, 4.23], [2.767, 7.643, 4.682], [0.448, 4.276, 3.596], [6.745, 6.218, 1.819], [7.319, 3.739, 2.01], [3.445, 7.168, 6.906], [2.617, 6.642, 0.755], [7.696, 2.184, 4.032], [6.555, 4.552, 3.898]]}}, "run_times": ["melt and quenches on learned NEPs in LAMMPS, and an anneal on PET-MAD-S 1.6, 6 runs (100 atoms): 6,121 to 6,726 s each on 4 vCPUs (AMD EPYC).", "r²SCAN+rVV10 relaxation in VASP, 6 runs (100 atoms): 322 to 1,112 s each on 16 vCPUs (AMD EPYC, Intel Xeon).", "r²SCAN response to a field in VASP, 3 runs (100 atoms): 793 to 1,273 s each on 16 vCPUs (AMD EPYC).", "r²SCAN+rVV10 force constants in VASP (100 atoms): 490 s on 16 vCPUs (AMD EPYC).", "r²SCAN+rVV10 elastic constants in VASP, 5 runs (100 atoms): 513 to 1,075 s each on 16 vCPUs (AMD EPYC).", "HSE06 levels in VASP, 4 runs (100 atoms): 41 to 59 s each on 16 vCPUs (AMD EPYC).", "r²SCAN optical spectrum in VASP, 4 runs (100 atoms): 138 to 174 s each on 16 vCPUs (AMD EPYC, Intel Xeon).", "a step, with no result: 1,187 s on 16 vCPUs (Intel Xeon).", "r²SCAN+rVV10 force constants in VASP, with no result, 2 runs: 193 to 269 s each on 16 vCPUs (AMD EPYC, Intel Xeon).", "r²SCAN+rVV10 elastic constants in VASP, with no result: 173 s on 16 vCPUs (Intel Xeon).", "r²SCAN response to a field in VASP, with no result: 3,927 s on 16 vCPUs (AMD EPYC)."]}